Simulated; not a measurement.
{"formula": "Cu2HgSiTe4", "space_group": "I-42m", "property": "point defect", "of": {"defect": "Li on Hg's site"}, "method": {"name": "HSE06 supercell at one k-point, with the atoms relaxed from where r²SCAN+rVV10 left them after a search in PBEsol, and corrected for its size, with r²SCAN+rVV10's changes of energy in a larger supercell of 128 atoms", "program": "VASP 6.6.1, with our DFT code for the band gap and the permittivities, and pydefect 0.10.1 for the correction", "known_error": "Only two deep acceptors' levels were checked, which were 0.06 and 0.13 eV deeper than measured; those tests had no larger supercell and no relaxation in the hybrid."}, "notes": ["Charges from +1 to −1 were calculated, in a supercell of 48 atoms whose images lie 11.3 Å apart. There, at one mean-value k-point, away from Γ, VASP relaxed eleven defect structures with PBEsol, and then, with r²SCAN+rVV10, the best at each charge that the defect held. A relaxation stops, often at its first step in the second functional, once it is predicted to gain under 4 meV more in the first or 8 meV in the second, and that gain is counted. One that runs out of steps may have up to 50 meV left. The size correction (after Kumagai and Oba) uses a static permittivity of 13.5 to 16.0 by axis, from our DFT code's perturbation theory with r²SCAN. That functional gives this crystal a direct gap of only 0.36 eV, so the permittivity is a rough one, from a coarse k-mesh that avoids the points of high symmetry.", "Only the nearest neighbours are listed, so longer bonds may be left out.", "A shallow level's depth isn't the hybrid's own, since the model takes its mass and permittivity from the study in r²SCAN.", "The remaining notes are on the crystal's structure and ground state.", "The ground state's two gaps alone don't show whether spin–orbit coupling has inverted the bands.", "r²SCAN+rVV10 puts Cu's and Ag's filled d levels too high, so such a compound's gap is typically 0.6 to 1.1 eV too narrow, and can close.", "With spin–orbit coupling a gap in r²SCAN+rVV10 is usually too narrow, unless the bands are inverted, so it needn't be nearer the real one than the gap without."], "caution": "Some of these results are doubtful; see the notes after them.", "values": {"host_band_gap_eV": 0.84, "stable_charges": [0, -1], "transition_levels": [{"charges": "0/-1", "above_valence_band_eV": 0.02, "below_conduction_band_eV": 0.82, "kind": "shallow acceptor"}]}, "structure": {"cell": {"a": 6.116, "c": 11.78}, "sites": [["Cu", "4d", 0, 0.5, 0.25], ["Hg", "2a", 0, 0, 0], ["Si", "2b", 0, 0, 0.5], ["Te", "8i", 0.2295, 0.2295, 0.3646]], "relaxed_in": "r²SCAN+rVV10", "starting_structure": "a calculated one from the Materials Project"}, "ground_state": {"method": "r²SCAN+rVV10", "program": "our DFT code", "energy_above_hull_meV_per_atom": 0, "magnetic_order": "none"}, "notes_on_the_results": {"notes": ["VASP then relaxed the perfect cell and two of the defect's structures in HSE06, on the same lattice but without dispersion forces. The perfect cell's atoms moved by up to 0.03 Å, which gained 0.10 eV, and the defect's structures were given the same moves beforehand. The valence-band top is the perfect cell's highest level, moved by r²SCAN's step from its k-point to the true top. The gap of 0.84 eV is HSE06's by our DFT code on r²SCAN's structure, less the 0.01 eV by which relaxing narrowed it at the cell's k-point. These values leave out spin–orbit coupling, which narrows the ground state's gap by 0.16 eV.", "With r²SCAN+rVV10, VASP also relaxed the states that are stable or nearly so in a larger supercell, of 128 atoms whose images lie 17.0 Å apart, and corrected them likewise. That changed their energies by +0.04 eV at −1. HSE06 wasn't run in that cell, and its energies at those charges are given the same changes.", "As the Fermi level rises through the gap, the defect's charge goes from 0 to −1. (0/−1) is shallow: no deeper state of its hole was found, and a hydrogen-like model with a calculated band mass of 0.4 free-electron masses binds it by roughly 0.024 eV. No positive state was found to be stable in the gap.", "Counting from the valence-band top, the study from r²SCAN+rVV10's energies, in HSE06's gap of 0.85 eV on r²SCAN's structure, has (0/−1) shallow, about 0.024 eV from the valence-band top by a hydrogen-like model.", "At a charge of −1, it has 4 Te at 2.73 Å, where Hg had 4 Te at 2.83 Å.", "In HSE06 some of the charge is in a band at a charge of 0, so that state is left out.", "The defect's own relaxation in HSE06 gained 0.00 eV at −1.", "These further numbers aren't settled. A state at a charge of 0 isn't counted, since some of the charge is in a band. If it is counted, then by HSE06's own states, at 0 and −1, (0/−1) lies 0.12 eV above the valence-band top. The energy of so spread a hole depends on the cell. At its one k-point, the perfect crystal's highest filled level lies 0.16 eV below the valence-band top, and the hole gains up to 0.10 eV by exchange with itself."]}, "run_times": {"this_property": ["Our DFT code, r²SCAN single point, 2 runs (8 atoms): 7 s (75 k-points) and 16 s (200 k-points) on 4 vCPUs (AMD EPYC).", "Our DFT code, r²SCAN single point with band energies, 4 runs (8 atoms, 5×5×5 k-mesh): from 11 s (bands at 3 k-points) to 19 s (bands at 70 k-points) on 4 vCPUs (AMD EPYC), summing to 55 s.", "Our DFT code, HSE06 single point with band energies (8 atoms, 75 k-points, bands at 2 k-points): 59 s on 16 vCPUs (AMD EPYC).", "Our DFT code, HSE06 single point (8 atoms, 75 k-points): 40 s on 16 vCPUs (AMD EPYC).", "Our DFT code, r²SCAN DFPT permittivity and Born charges with their ground state (8 atoms, 75 k-points): 3.9 min on 16 vCPUs (AMD EPYC).", "Our DFT code, r²SCAN DFPT Γ-point phonons with their ground state (8 atoms, 75 k-points): 12 min on 16 vCPUs (AMD EPYC).", "pydefect, finite-size charge corrections, 12 runs: 2 to 4 s each on 4 vCPUs (AMD EPYC), summing to 33 s.", "Its runs, timed or not, include those on the perfect crystal, and the semilocal search for the defect's structures."]}}